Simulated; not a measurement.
{"formula": "SrZn3", "space_group": "Pmmn", "property": "plasma frequency and Fermi velocity", "method": {"name": "r²SCAN", "program": "The DFT code and BoltzTraP2 26.3.1", "known_error": "In our tests on 28 metals, its plasma frequencies missed the measured ones by 13% in the median and were mostly too high, most of all in the magnets Fe and FeSn, at 1.7 and 2.6 times the measured."}, "notes": ["BoltzTraP2 interpolated the bands from 1320 irreducible k-points. The sums over the Fermi surface are at 300 K, without spin–orbit coupling. The plasma frequency is Drude's, unscreened. All electrons are taken to have one mean free path λ, which isn't calculated. Correlations that make electrons heavier are left out."], "caution": "The crystal's structure or ground state is in some doubt; see the notes after the results.", "values": {"plasma_frequency_eV": 5.37, "rms_fermi_velocity_1e5_m_per_s": 7.98, "resistivity_times_mean_free_path_1e-16_ohm_m2": 14.7, "lowest_plasma_frequency_eV": 2.63, "highest_plasma_frequency_eV": 6.44, "resistivity_times_mean_free_path_along_best_axis_1e-16_ohm_m2": 11.0, "resistivity_times_mean_free_path_along_worst_axis_1e-16_ohm_m2": 42.0}, "structure": {"origin_choice": 2, "cell": {"a": 4.304, "b": 6.826, "c": 6.053}, "sites": [["Sr", "2a", 0.25, 0.25, 0.1075], ["Zn", "2b", 0.25, 0.75, 0.3409], ["Zn", "4e", 0.25, 0.0498, 0.6078]], "relaxed_in": "r²SCAN", "starting_structure": "a calculated one from the Alexandria database"}, "ground_state": {"method": "r²SCAN", "program": "dft", "energy_above_hull_meV_per_atom": 14, "magnetic_order": "none"}, "notes_on_the_results": {"notes": ["The plasma frequency is 6.44 eV along a, 6.17 along b and 2.63 along c, with a root mean square of 5.37. On their own k-mesh, these sums have 0.39 states per eV and atom at the Fermi level.", "The resistivity times λ is 11.0 × 10⁻¹⁶ Ω m² along b, 11.1 along a and 42.0 along c, with a harmonic mean of 14.7.", "The remaining notes are on the crystal's structure and ground state.", "Learned potentials relaxed some other structures of this formula and put them higher, and DFT didn't calculate them, so one may still be lower."]}, "run_times": {"this_property": ["r²SCAN single point with band energies (8 atoms, 240 k-points, bands at 81 k-points): 13 s on 4 vCPUs (AMD EPYC).", "r²SCAN single point with band energies, 6 runs (8 atoms, 240 k-points): from 9 s (bands at 200 k-points) to 26 s (bands at 1,320 k-points) on 16 vCPUs (AMD EPYC), summing to 81 s.", "BoltzTraP2, band interpolation and Boltzmann transport, 4 runs (8 atoms): from 7 s (7 bands, 81 irreducible k-points) to 12 s (7 bands, 1,320 irreducible k-points) on 4 vCPUs (AMD EPYC), summing to 36 s.", "Together these used 25 vCPU-minutes."]}}